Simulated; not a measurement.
{"formula": "SiAs", "space_group": "C2/m", "property": "point defect", "of": {"defect": "interstitial H"}, "method": {"name": "HSE06 supercell at one k-point, with the atoms held where r²SCAN+rVV10 left them after a search in PBEsol, and corrected for its size", "program": "VASP 6.6.1, with our DFT code for the band gap and the permittivities, and pydefect 0.10.1 for the correction", "known_error": "Hydrogen's levels were 0.09 eV from measured ones on average in eight semiconductors."}, "notes": ["Charges from +1 to −1 were calculated, in a supercell of 48 atoms whose images lie 9.8 Å apart. There, at one mean-value k-point, away from Γ, VASP relaxed 14 defect structures with PBEsol, and then, with r²SCAN+rVV10, the best at each charge that the defect held. A relaxation stops, often at its first step in the second functional, once it is predicted to gain under 4 meV more in the first or 8 meV in the second, and that gain is counted. One that runs out of steps may have up to 50 meV left. The size correction (after Kumagai and Oba) uses a static permittivity of 7.7 to 11.7 by axis.", "Only its likeliest places were calculated, so a lower one may have been missed. Only the nearest neighbours are listed, so longer bonds may be left out.", "The remaining notes are on the crystal's structure and ground state.", "The gap in r²SCAN+rVV10 is typically 20 to 30% too narrow, by our tests."], "structure": {"cell": {"a": 16.235, "b": 3.67, "c": 9.63, "beta": 107.04}, "sites": [["Si", "4i", 0.0665, 0, 0.0901], ["Si", "4i", 0.2629, 0, 0.7063], ["Si", "4i", 0.368, 0, 0.5853], ["As", "4i", 0.0383, 0, 0.322], ["As", "4i", 0.3342, 0, 0.3282], ["As", "4i", 0.3496, 0, 0.9524]], "relaxed_in": "r²SCAN+rVV10", "starting_structure": "a calculated one from the Open Quantum Materials Database"}, "values": {"host_band_gap_eV": 1.52, "stable_charges": [1, -1], "transition_levels": [{"charges": "+1/-1", "above_valence_band_eV": 0.83, "below_conduction_band_eV": 0.69}]}, "ground_state": {"method": "r²SCAN+rVV10", "program": "our DFT code", "energy_above_hull_meV_per_atom": 0, "magnetic_order": "none"}, "notes_on_the_results": {"notes": ["VASP then ran HSE06 on three of the defect's structures and on the perfect cell, with the atoms held. Those are the states that were stable in r²SCAN or might become so, and the hybrid hasn't tested any other charge. The valence-band top is the perfect cell's highest level, moved by r²SCAN's step from its k-point to the true top, and the gap of 1.5 eV is HSE06's by our DFT code.", "As the Fermi level rises through the gap, the defect's charge goes from +1 to −1. (+1/−1) lies 0.83 eV above the valence-band top and 0.69 eV below the conduction-band bottom. It takes more than one electron at once (negative U), and there the charge 0 lies 0.64 eV higher by a hydrogen-like estimate.", "Counting from the valence-band top, the study from r²SCAN+rVV10's energies, in the same gap, has (+1/−1) at 0.71 eV.", "At a charge of +1, it has 1 As at 1.53 Å. At a charge of −1, it has 3 Si at 1.72 to 2.06 Å."]}, "run_times": {"this_property": ["Our DFT code, r²SCAN single point, 2 runs (12 atoms): 6 s (36 k-points) and 26 s (144 k-points) on 4 vCPUs (Intel Xeon).", "Our DFT code, r²SCAN single point with band energies, 5 runs (12 atoms): from 7 s (36 k-points, bands at 15 k-points) to 22 s (36 k-points, bands at 90 k-points) on 4 vCPUs, summing to 61 s.", "Our DFT code, HSE06 single point with band energies (12 atoms, 60 k-points, bands at 4 k-points): 1.9 min on 16 vCPUs (AMD EPYC).", "Our DFT code, r²SCAN DFPT Γ-point phonons, permittivity and Born charges with their ground state (12 atoms, 96 k-points, further k-points of its own for the field's response): 77 s on 16 vCPUs (AMD EPYC).", "pydefect, finite-size charge corrections, 16 runs: 2 to 4 s each on 4 vCPUs (AMD EPYC), summing to 37 s.", "Its runs, timed or not, include those on the perfect crystal, and the semilocal search for the defect's structures."]}}